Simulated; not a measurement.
{"material": "amorphous Si₁O₁.₄₅N₀.₃₆ on monolayer WSe₂", "family": "amorphous insulators on monolayer channels", "design": {"channel": "WSe2", "host": "Si", "guest": null, "share": 0.5, "nitrogen": 0.2}, "what": "one periodic stack of amorphous Si₁O₁.₄₅N₀.₃₆ and monolayer WSe₂, with two interfaces", "formula": "W12H8N18O77Se24Si50", "method": "A stack is periodic, with one perfect trigonal prismatic sheet of 12 formula units between the two faces of a film of the insulator. The film was melted and quenched alone by the learned potential PET-MAD, with every mass set to 25 u, and four hydrogens on each face, which extra anions balance (two H₂O in an oxide). Restraints kept it within 21 Å, the anions apart, and each hydrogen on an anion near its face. That potential, with D3's dispersion, laid the sheet on the film and set the stack's height. Then r²SCAN+rVV10 relaxed its atoms for up to about eight steps at Γ, and r²SCAN at one other k-point lined up the sheet and the film's middle by the potentials at their atoms. The insulator's edges are medians over 6 cells of the glass alone, which PET-MAD quenched and r²SCAN relaxed. They are from PBE0 with 1/ε∞ of exact exchange, in one snapshot of PET-MAD's zero-point and 300 K vibrations. The sheet is cut from the 2H crystal, as r²SCAN+rVV10 relaxes that. Its edges are the free sheet's in HSE06, each moved as spin–orbit coupling moves r²SCAN's. The code is our DFT code, but for the crystal, the spin–orbit shifts and the glass's ε∞, which are VASP's.", "check_against_measurements": {"summary": "This method failed its check, against 20 barriers for holes by photoemission on MoS₂ and WS₂ of one or more layers. A change of insulator was 1.31 eV off (root mean square), where 0.5 was allowed and predicting no change gives 1.28. The values were 1.0 eV off, and the worst, one each of TiO₂ and ZnO, 2.5 eV. Three changes of channel on silica were 0.95 eV off, against 0.57. Six conduction edges by internal photoemission were from 0.4 eV too low to 1.4 eV too high. These figures are from before hydrogen was tethered to the anions in the melt. The channel's gap, which the barrier for electrons subtracts, is unchecked, as are the density, the permittivity and the bonds.", "properties": {}}, "caveats": ["The barriers rest on the dipoles of the film's faces, which the potential and the assumed amount of hydrogen set, and the standard errors leave that out. The potential feels no long-range field, and nothing keeps a film unpolarised. So a stack's barriers are for the film's middle, between faces whose own can differ by 2 eV. An insulator that is grown on a sheet may meet it quite differently, and its screening of the sheet's gap isn't included.", "A stack has a gap if r²SCAN gives it over 0.3 eV at its one k-point. The others are averaged in, and the mean is unsound if they are the majority.", "By our own rule, a cell is partly crystallised if its cations' strongest Bragg peak is over half a perfect crystal's. Glassy ones have 0.15 to 0.4 of it, and some lie between.", "The hybrid's gaps of these glasses can miss those of real films by about 2 eV either way. Silica's is 9.9 eV against a measured 8.9 (Afanas'ev and Stesmans, 2000).", "The quick quench leaves defects in some films, such as molecules of water, or silicon with under four anions."], "against_photoemission": "This very pair wasn't compared. In the check's SiO₂ on multilayer WSe₂, the insulator's conduction edge over the channel's valence edge is 0.41 eV below one group's measured value. Nitrogen moves the valence edge, and this design may miss by another amount.", "this_stack": {"electron_barrier_ev": 2.136, "hole_barrier_ev": 3.493, "r2scan_gap_at_one_k_point_ev": 2.219}, "mean_of_all_stacks": {"electron_barrier_ev": 2.027, "hole_barrier_ev": 3.606, "percent_with_a_gap": 75.0}, "partly_crystallised": false, "strongest_bragg_peak_of_the_cations": 0.248, "closest_pair_across_without_hydrogen": {"atoms": "Se–O", "angstrom": 3.15}, "hydrogens_on_no_anion": 0, "oxygens_with_two_or_more_hydrogens": 1, "silicons_with_under_four_anions": 2, "quench_ps": 13.8, "structure_from_learned_potential": {"lattice_angstrom": [[11.424, 0.0, 0.0], [-5.712, 9.894, 0.0], [0.0, 0.0, 27.501]], "sites_fractional": [["W", 0.1602, 0.6717, 0.0627], ["Se", 0.8276, 0.3399, 0.002], ["Se", 0.8266, 0.3384, 0.1232], ["W", 0.3287, 0.0061, 0.0624], ["Se", 0.9936, 0.673, 0.003], ["Se", 0.9938, 0.672, 0.1235], ["W", 0.1608, 0.1742, 0.0626], ["Se", 0.8274, 0.8389, 0.0023], ["Se", 0.8265, 0.8392, 0.1234], ["W", 0.3273, 0.5054, 0.0626], ["Se", 0.9939, 0.173, 0.0024], ["Se", 0.9935, 0.1726, 0.1232], ["W", 0.4944, 0.8387, 0.0624], ["Se", 0.1603, 0.5054, 0.0021], ["Se", 0.1605, 0.5054, 0.1232], ["W", 0.4936, 0.3391, 0.0627], ["Se", 0.1607, 0.0053, 0.0031], ["Se", 0.1599, 0.0061, 0.1221], ["W", 0.66, 0.6721, 0.063], ["Se", 0.3272, 0.3388, 0.0018], ["Se", 0.3272, 0.3393, 0.1232], ["W", 0.827, 0.006, 0.0627], ["Se", 0.4942, 0.6716, 0.002], ["Se", 0.4935, 0.6724, 0.1233], ["W", 0.661, 0.1725, 0.0623], ["Se", 0.327, 0.8386, 0.002], ["Se", 0.3277, 0.8385, 0.1225], ["W", 0.8269, 0.5056, 0.063], ["Se", 0.4941, 0.1727, 0.0018], ["Se", 0.495, 0.173, 0.1227], ["W", 0.9925, 0.8379, 0.0631], ["Se", 0.6604, 0.506, 0.0028], ["Se", 0.6601, 0.5054, 0.1233], ["W", 0.9935, 0.3391, 0.0628], ["Se", 0.661, 0.0056, 0.0018], ["Se", 0.6602, 0.0058, 0.1229], ["N", 0.483, 0.3172, 0.3601], ["O", 0.262, 0.3632, 0.7703], ["Si", 0.3416, 0.3934, 0.4894], ["O", 0.9899, 0.3447, 0.5041], ["O", 0.3522, 0.7978, 0.7683], ["O", 0.9264, 0.7597, 0.5346], ["Si", 0.0277, 0.7096, 0.8603], ["N", 0.641, 0.268, 0.3139], ["O", 0.8349, 0.8921, 0.8602], ["O", 0.0286, 0.2519, 0.7296], ["N", 0.3459, 0.0558, 0.3181], ["Si", 0.6446, 0.4199, 0.338], ["O", 0.7946, 0.35, 0.8494], ["Si", 0.5379, 0.8525, 0.2922], ["N", 0.2628, 0.024, 0.6622], ["Si", 0.9779, 0.6666, 0.7069], ["Si", 0.1759, 0.2689, 0.7251], ["O", 0.5446, 0.1428, 0.6566], ["Si", 0.8772, 0.7885, 0.4838], ["O", 0.7795, 0.3399, 0.6186], ["O", 0.5453, 0.2584, 0.5739], ["O", 0.2012, 0.2389, 0.3764], ["O", 0.1806, 0.2882, 0.4842], ["O", 0.5163, 0.2076, 0.8274], ["N", 0.7145, 0.0396, 0.4903], ["Si", 0.9904, 0.9437, 0.3094], ["O", 0.8261, 0.1891, 0.2528], ["O", 0.1551, 0.1169, 0.7261], ["N", 0.512, 0.5691, 0.6408], ["N", 0.2491, 0.3593, 0.6707], ["O", 0.0098, 0.9048, 0.4546], ["Si", 0.178, 0.9771, 0.6065], ["N", 0.4198, 0.8049, 0.2482], ["O", 0.7717, 0.4963, 0.3751], ["O", 0.1409, 0.8257, 0.5879], ["O", 0.6037, 0.9068, 0.743], ["Si", 0.7228, 0.1787, 0.2996], ["Si", 0.3619, 0.6445, 0.557], ["O", 0.168, 0.7602, 0.8325], ["O", 0.7833, 0.9324, 0.5804], ["O", 0.314, 0.0053, 0.2171], ["Si", 0.1615, 0.3924, 0.6256], ["O", 0.0622, 0.9686, 0.3673], ["Si", 0.2121, 0.7922, 0.7752], ["Si", 0.9272, 0.2072, 0.6838], ["O", 0.3965, 0.419, 0.433], ["N", 0.0342, 0.7111, 0.4039], ["Si", 0.1638, 0.9809, 0.7147], ["Si", 0.0933, 0.8811, 0.4124], ["O", 0.4374, 0.2935, 0.6477], ["O", 0.9425, 0.099, 0.4174], ["O", 0.0733, 0.0774, 0.907], ["O", 0.2775, 0.083, 0.5647], ["O", 0.7803, 0.8511, 0.4917], ["O", 0.9638, 0.5716, 0.6616], ["O", 0.228, 0.936, 0.7588], ["O", 0.1116, 0.7126, 0.4994], ["O", 0.4924, 0.7505, 0.5903], ["Si", 0.8022, 0.9802, 0.5244], ["Si", 0.0475, 0.1175, 0.3755], ["O", 0.6773, 0.1245, 0.7968], ["Si", 0.6317, 0.2135, 0.6078], ["O", 0.2429, 0.6491, 0.4348], ["O", 0.6521, 0.5493, 0.3071], ["O", 0.6731, 0.3525, 0.7678], ["Si", 0.7218, 0.0558, 0.7556], ["Si", 0.419, 0.1881, 0.5378], ["O", 0.0894, 0.6697, 0.7438], ["Si", 0.8269, 0.5001, 0.8653], ["N", 0.9808, 0.0863, 0.3163], ["O", 0.4816, 0.4049, 0.808], ["O", 0.6314, 0.7796, 0.2811], ["O", 0.6111, 0.0176, 0.2976], ["O", 0.8536, 0.2213, 0.3365], ["N", 0.0152, 0.8376, 0.702], ["O", 0.3249, 0.1587, 0.432], ["O", 0.0074, 0.3362, 0.6469], ["Si", 0.0372, 0.7147, 0.5492], ["Si", 0.4205, 0.4148, 0.6683], ["N", 0.7411, 0.5524, 0.6117], ["O", 0.1615, 0.3188, 0.8674], ["Si", 0.355, 0.2893, 0.3988], ["Si", 0.8736, 0.583, 0.4188], ["O", 0.0317, 0.8351, 0.8894], ["Si", 0.9442, 0.207, 0.2927], ["O", 0.0905, 0.3321, 0.2777], ["Si", 0.8674, 0.3416, 0.4735], ["Si", 0.8557, 0.5057, 0.6162], ["Si", 0.8705, 0.9344, 0.8022], ["O", 0.6629, 0.7313, 0.3713], ["N", 0.3657, 0.5465, 0.5084], ["N", 0.4707, 0.0996, 0.4965], ["O", 0.9607, 0.562, 0.5695], ["N", 0.7784, 0.7972, 0.6588], ["O", 0.8451, 0.0511, 0.7831], ["O", 0.5037, 0.7428, 0.4387], ["Si", 0.6954, 0.7082, 0.3158], ["Si", 0.9991, 0.9506, 0.8711], ["O", 0.0992, 0.9492, 0.27], ["Si", 0.3675, 0.6687, 0.4701], ["Si", 0.6815, 0.6385, 0.6343], ["O", 0.4793, 0.7952, 0.3465], ["Si", 0.5108, 0.2956, 0.7794], ["O", 0.8037, 0.6527, 0.4504], ["O", 0.4204, 0.7258, 0.6887], ["O", 0.6364, 0.0982, 0.5733], ["O", 0.9067, 0.4866, 0.4518], ["Si", 0.0626, 0.2608, 0.5224], ["O", 0.8931, 0.6259, 0.8251], ["Si", 0.5824, 0.8087, 0.3895], ["O", 0.4831, 0.4441, 0.7225], ["Si", 0.1659, 0.7338, 0.4443], ["O", 0.8023, 0.8179, 0.7618], ["O", 0.7801, 0.1564, 0.708], ["Si", 0.2606, 0.0088, 0.2702], ["O", 0.4272, 0.1916, 0.7344], ["O", 0.9586, 0.1008, 0.5218], ["N", 0.2488, 0.907, 0.431], ["O", 0.7327, 0.2843, 0.5057], ["Si", 0.4263, 0.4835, 0.7721], ["O", 0.9146, 0.0743, 0.6577], ["O", 0.818, 0.6215, 0.7195], ["Si", 0.8821, 0.9444, 0.6253], ["O", 0.69, 0.9685, 0.395], ["Si", 0.4626, 0.7598, 0.7474], ["Si", 0.8471, 0.7766, 0.7127], ["O", 0.9701, 0.5764, 0.8974], ["O", 0.1326, 0.3075, 0.575], ["O", 0.8254, 0.2387, 0.4272], ["Si", 0.4203, 0.1608, 0.676], ["O", 0.3574, 0.7515, 0.5172], ["O", 0.6969, 0.4912, 0.892], ["N", 0.4661, 0.639, 0.7778], ["Si", 0.392, 0.0619, 0.4406], ["O", 0.0324, 0.9862, 0.8125], ["Si", 0.4871, 0.1694, 0.3453], ["O", 0.4074, 0.3164, 0.5178], ["O", 0.8595, 0.7981, 0.3064], ["N", 0.2717, 0.5585, 0.6088], ["Si", 0.427, 0.6591, 0.6395], ["O", 0.0311, 0.9714, 0.6086], ["Si", 0.7918, 0.0846, 0.4317], ["Si", 0.6313, 0.1221, 0.5148], ["O", 0.5018, 0.1002, 0.3961], ["Si", 0.6728, 0.2551, 0.8123], ["H", 0.2562, 0.9939, 0.1889], ["H", 0.3964, 0.7219, 0.2282], ["H", 0.0888, 0.4004, 0.2577], ["H", 0.4152, 0.8757, 0.2276], ["H", 0.6206, 0.4744, 0.8718], ["H", 0.11, 0.3643, 0.8666], ["H", 0.1015, 0.1674, 0.8926], ["H", 0.194, 0.3257, 0.8341]]}, "structure_after_r2scan": {"lattice_angstrom": [[11.424, 0.0, 0.0], [-5.712, 9.894, 0.0], [0.0, 0.0, 27.501]], "sites_fractional": [["W", 0.191, 0.7145, 0.0631], ["Se", 0.8575, 0.3815, 0.0025], ["Se", 0.8572, 0.381, 0.1242], ["W", 0.3588, 0.0481, 0.0628], ["Se", 0.0244, 0.7149, 0.0028], ["Se", 0.0249, 0.7147, 0.1242], ["W", 0.1912, 0.2162, 0.0628], ["Se", 0.8576, 0.881, 0.0024], ["Se", 0.8575, 0.8815, 0.1241], ["W", 0.3578, 0.5478, 0.0629], ["Se", 0.0242, 0.2158, 0.0024], ["Se", 0.0244, 0.2149, 0.124], ["W", 0.5252, 0.8811, 0.0626], ["Se", 0.1904, 0.5476, 0.0023], ["Se", 0.1914, 0.5481, 0.1239], ["W", 0.5245, 0.3815, 0.0631], ["Se", 0.1911, 0.0477, 0.0026], ["Se", 0.1901, 0.0482, 0.1226], ["W", 0.6912, 0.7147, 0.0634], ["Se", 0.3581, 0.3815, 0.0019], ["Se", 0.3579, 0.3817, 0.1238], ["W", 0.8582, 0.0483, 0.0632], ["Se", 0.5249, 0.7141, 0.0021], ["Se", 0.5242, 0.7145, 0.1237], ["W", 0.6911, 0.2146, 0.0632], ["Se", 0.3578, 0.881, 0.002], ["Se", 0.3589, 0.8804, 0.123], ["W", 0.858, 0.5482, 0.0635], ["Se", 0.5249, 0.2151, 0.0021], ["Se", 0.5247, 0.2149, 0.1238], ["W", 0.0234, 0.8802, 0.0632], ["Se", 0.6919, 0.5489, 0.0028], ["Se", 0.6908, 0.5478, 0.1241], ["W", 0.0239, 0.3814, 0.0634], ["Se", 0.6919, 0.0485, 0.0021], ["Se", 0.6908, 0.0475, 0.1238], ["N", 0.4822, 0.3071, 0.3604], ["O", 0.2465, 0.3545, 0.7709], ["Si", 0.3387, 0.3816, 0.4897], ["O", 0.988, 0.3339, 0.5034], ["O", 0.3339, 0.7781, 0.7709], ["O", 0.9245, 0.7491, 0.5343], ["Si", 0.0105, 0.709, 0.8625], ["N", 0.6424, 0.26, 0.3151], ["O", 0.8213, 0.8892, 0.8594], ["O", 0.017, 0.2423, 0.7283], ["N", 0.3455, 0.0452, 0.3194], ["Si", 0.6435, 0.4107, 0.3382], ["O", 0.7903, 0.3548, 0.8454], ["Si", 0.5437, 0.8487, 0.2931], ["N", 0.2524, 0.0116, 0.6628], ["Si", 0.9666, 0.6561, 0.7076], ["Si", 0.1644, 0.2583, 0.7255], ["O", 0.5345, 0.1288, 0.6571], ["Si", 0.8764, 0.7792, 0.4836], ["O", 0.7718, 0.3299, 0.6208], ["O", 0.5403, 0.2465, 0.5746], ["O", 0.1994, 0.2297, 0.3768], ["O", 0.1778, 0.2769, 0.4834], ["O", 0.5125, 0.202, 0.8248], ["N", 0.7115, 0.0294, 0.491], ["Si", 0.9908, 0.934, 0.3099], ["O", 0.8235, 0.1766, 0.2532], ["O", 0.1446, 0.1066, 0.727], ["N", 0.5038, 0.5561, 0.6437], ["N", 0.2397, 0.3471, 0.671], ["O", 0.0097, 0.8954, 0.4546], ["Si", 0.1711, 0.9637, 0.6069], ["N", 0.4334, 0.8096, 0.2473], ["O", 0.7717, 0.4889, 0.3748], ["O", 0.1366, 0.8127, 0.5885], ["O", 0.5855, 0.899, 0.7443], ["Si", 0.7273, 0.1736, 0.3012], ["Si", 0.3597, 0.6331, 0.5579], ["O", 0.1495, 0.7534, 0.8342], ["O", 0.7783, 0.9201, 0.5799], ["O", 0.3213, 0.0128, 0.2181], ["Si", 0.155, 0.3801, 0.6251], ["O", 0.0625, 0.9598, 0.3679], ["Si", 0.1966, 0.7792, 0.7772], ["Si", 0.9183, 0.1943, 0.6817], ["O", 0.3954, 0.408, 0.4334], ["N", 0.0336, 0.7012, 0.4046], ["Si", 0.1535, 0.9705, 0.7156], ["Si", 0.094, 0.8715, 0.4128], ["O", 0.4298, 0.2815, 0.6481], ["O", 0.9411, 0.0892, 0.4181], ["O", 0.0572, 0.0814, 0.9047], ["O", 0.2718, 0.07, 0.5652], ["O", 0.7794, 0.842, 0.4909], ["O", 0.9557, 0.5626, 0.6621], ["O", 0.2176, 0.9239, 0.7593], ["O", 0.1093, 0.6994, 0.5004], ["O", 0.4887, 0.7373, 0.5921], ["Si", 0.7994, 0.9693, 0.5243], ["Si", 0.0458, 0.1084, 0.3761], ["O", 0.6813, 0.1304, 0.793], ["Si", 0.6254, 0.2021, 0.6094], ["O", 0.2406, 0.6371, 0.4356], ["O", 0.6509, 0.5396, 0.3068], ["O", 0.6612, 0.3503, 0.7642], ["Si", 0.7108, 0.0468, 0.753], ["Si", 0.4138, 0.1752, 0.5388], ["O", 0.0738, 0.6565, 0.7458], ["Si", 0.8104, 0.4984, 0.8651], ["N", 0.978, 0.075, 0.3171], ["O", 0.465, 0.3906, 0.8096], ["O", 0.6365, 0.7747, 0.2823], ["O", 0.6158, 0.0125, 0.3023], ["O", 0.8643, 0.2231, 0.3359], ["N", 0.0045, 0.8272, 0.7032], ["O", 0.3227, 0.1468, 0.4314], ["O", 0.9989, 0.3222, 0.6442], ["Si", 0.033, 0.702, 0.5497], ["Si", 0.4105, 0.4004, 0.6698], ["N", 0.7337, 0.5428, 0.6105], ["O", 0.0674, 0.2927, 0.8578], ["Si", 0.3535, 0.2787, 0.3989], ["Si", 0.8725, 0.5734, 0.4189], ["O", 0.0201, 0.8376, 0.8913], ["Si", 0.9457, 0.1971, 0.2912], ["O", 0.0927, 0.3128, 0.2729], ["Si", 0.8644, 0.3302, 0.4733], ["Si", 0.848, 0.4957, 0.6165], ["Si", 0.8568, 0.9236, 0.8012], ["O", 0.661, 0.7184, 0.3721], ["N", 0.3634, 0.535, 0.509], ["N", 0.4681, 0.0893, 0.4972], ["O", 0.9537, 0.5491, 0.5699], ["N", 0.7697, 0.7855, 0.6587], ["O", 0.8338, 0.0395, 0.7794], ["O", 0.5013, 0.7318, 0.4391], ["Si", 0.6961, 0.6987, 0.3164], ["Si", 0.9859, 0.9501, 0.8708], ["O", 0.1003, 0.9415, 0.2708], ["Si", 0.3655, 0.6573, 0.4708], ["Si", 0.6728, 0.6254, 0.6351], ["O", 0.4797, 0.7848, 0.3465], ["Si", 0.4987, 0.2884, 0.7777], ["O", 0.8029, 0.6436, 0.4501], ["O", 0.408, 0.7144, 0.6897], ["O", 0.6352, 0.09, 0.5745], ["O", 0.9038, 0.4751, 0.4515], ["Si", 0.0604, 0.2499, 0.5219], ["O", 0.8764, 0.6285, 0.8267], ["Si", 0.5811, 0.7967, 0.3899], ["O", 0.4671, 0.4234, 0.7249], ["Si", 0.1643, 0.7228, 0.4453], ["O", 0.7876, 0.8041, 0.7619], ["O", 0.768, 0.1402, 0.7034], ["Si", 0.2625, 0.005, 0.2709], ["O", 0.4145, 0.1764, 0.7346], ["O", 0.9557, 0.0902, 0.5217], ["N", 0.2487, 0.896, 0.4314], ["O", 0.7309, 0.2743, 0.5061], ["Si", 0.4115, 0.4709, 0.7737], ["O", 0.9125, 0.0626, 0.6571], ["O", 0.8063, 0.6102, 0.7191], ["Si", 0.8758, 0.9307, 0.6252], ["O", 0.6898, 0.9562, 0.3959], ["Si", 0.4487, 0.7479, 0.7487], ["Si", 0.8359, 0.7655, 0.7132], ["O", 0.9488, 0.5757, 0.8994], ["O", 0.132, 0.2972, 0.5742], ["O", 0.8207, 0.2264, 0.4271], ["Si", 0.4102, 0.1474, 0.6763], ["O", 0.3576, 0.7411, 0.518], ["O", 0.674, 0.4753, 0.891], ["N", 0.4594, 0.629, 0.7778], ["Si", 0.3912, 0.0513, 0.441], ["O", 0.0184, 0.9756, 0.8116], ["Si", 0.4871, 0.1588, 0.346], ["O", 0.4025, 0.3034, 0.5183], ["O", 0.8612, 0.787, 0.3083], ["N", 0.2659, 0.5469, 0.6089], ["Si", 0.4189, 0.6466, 0.6413], ["O", 0.0236, 0.9561, 0.6078], ["Si", 0.7897, 0.0732, 0.4326], ["Si", 0.6291, 0.1127, 0.516], ["O", 0.5029, 0.0913, 0.3971], ["Si", 0.6691, 0.2568, 0.8085], ["H", 0.2687, 0.0084, 0.1892], ["H", 0.4127, 0.7313, 0.225], ["H", 0.096, 0.379, 0.2505], ["H", 0.4261, 0.8826, 0.2292], ["H", 0.593, 0.4431, 0.8714], ["H", 0.9907, 0.3035, 0.8506], ["H", 0.06, 0.1623, 0.8903], ["H", 0.1217, 0.3173, 0.8284]]}, "definitions": "The barrier for holes is the channel's valence edge less the insulator's, and that for electrons is the insulator's conduction edge less the channel's. By our own rule, the glass's valence edge passes over one filled level for every 20 anions, which in oxides usually puts it 0.2 to 0.7 eV under the highest, and with nitrogen can put it further. Its conduction edge passes over up to as many empty levels that are spread over fewer than ten atoms.", "run_times": ["r²SCAN and HSE06 on the channel in our DFT code, 2 runs (3 to 12 atoms): 24 to 45 s each on 16 vCPUs (AMD EPYC, Intel Xeon).", "melt, quench and vibrations of the glass with PET-MAD, 6 runs (121 atoms): 1,526 to 1,768 s each on 4 vCPUs (Intel Xeon).", "r²SCAN relaxation of the glass in our DFT code, 6 runs (121 atoms): 119 to 493 s each on 16 vCPUs (AMD EPYC, Intel Xeon).", "levels of the glass in our DFT code, once with HSE06 and twice with dielectric-dependent PBE0, 6 runs (121 atoms): 172 to 542 s each on 16 vCPUs (AMD EPYC, Intel Xeon).", "melt and quench of the film with PET-MAD, 16 runs (153 atoms): 1,335 to 2,993 s each on 4 vCPUs (AMD EPYC, Intel Xeon).", "relaxation of the sheet on the film with PET-MAD and D3, 16 runs (189 atoms): 629 to 1,672 s each on 4 vCPUs (AMD EPYC).", "r²SCAN+rVV10 relaxation of the stack in our DFT code, 16 runs (189 atoms): 89 to 217 s each on 16 vCPUs (AMD EPYC, Intel Xeon)."]}